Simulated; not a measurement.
{"formula": "Rb4Ge(P2S6)2", "space_group": "C2/c", "property": "orbital make-up of the electronic states", "method": {"name": "r²SCAN+rVV10, with Löwdin's projections of the states", "program": "our DFT code", "known_error": "In our tests on 61 crystals, our DFT code and VASP agreed within 0.05 eV on a centre and 1 point on a share nine times in ten, but another choice of orbitals often changes a share by 10 to 60% of itself, and typically moves a centre by 0.1 eV, or by 0.3 for an early metal's d and 0.7 for a metal's p."}, "notes": ["Our DFT code projects the states on free atoms' orbitals, made orthogonal by Löwdin's method, and our own script averages over energy, so counts and shares are approximate.", "A shell's centre is the mean energy of the middle 80% of its filled states, over all its element's atoms, and its marks are the means around their 10% and 90% points. Its count includes its share of the bonds, so a formally empty shell has one too.", "Energies are from the valence-band top, and states are counted down to −17 eV. A shell may have gaps between its marks, so its centre is a mean and needn't be a level. Weight in a distant band can pull a mark far out, and the centre too.", "The shares of the highest filled and the lowest empty state are means over any states that are degenerate with them. Those within 0.3 eV can differ, since a flatter band nearby can outweigh that state.", "The rest of the states lies in shells that aren't named, such as most elements' outer s, or in no orbital, as between the atoms. Most metals' empty p shells aren't projected on, so their neighbours' counts and shares take in part of that weight.", "These states are calculated without spin–orbit coupling, which would split Rb 4p.", "The remaining notes are on the crystal's structure and ground state.", "The gap in r²SCAN+rVV10 is typically 20 to 30% too narrow, by our tests."], "values": {"filled_shells": {"Rb 4p": {"electrons_per_atom": 6.0, "centre_eV": -9.8, "lower_mark_eV": -10.2, "upper_mark_eV": -9.4}, "Ge 4s": {"electrons_per_atom": 1.2, "centre_eV": -10.32, "lower_mark_eV": -15.2, "upper_mark_eV": -6.5}, "Ge 4p": {"electrons_per_atom": 2.2, "centre_eV": null, "lower_mark_eV": null, "upper_mark_eV": -2.8}, "P 3p": {"electrons_per_atom": 2.9, "centre_eV": null, "lower_mark_eV": null, "upper_mark_eV": -2.5}, "S 3p": {"electrons_per_atom": 4.6, "centre_eV": -2.05, "lower_mark_eV": -5.9, "upper_mark_eV": -0.3}}, "shares_within_0.3_eV_of_the_valence_band_top_percent": {"S 3p": 94, "P 3p": 2, "the rest": 4}, "shares_within_0.3_eV_of_the_conduction_band_bottom_percent": {"S 3p": 52, "Ge 4s": 29, "P 3p": 5, "Ge 4p": 1, "the rest": 13}, "shares_of_the_highest_filled_state_percent": {"S 3p": 95, "P 3p": 1, "the rest": 3}, "shares_of_the_lowest_empty_state_percent": {"S 3p": 51, "Ge 4s": 30, "P 3p": 3, "Ge 4p": 1, "the rest": 15}}, "structure": {"cell": {"a": 12.175, "b": 7.989, "c": 23.532, "beta": 100.16}, "sites": [["Rb", "8f", 0.0913, 0.0756, 0.1874], ["Rb", "8f", 0.1873, 0.4783, 0.5479], ["Ge", "4e", 0, 0.5268, 0.25], ["P", "8f", 0.0913, 0.2959, 0.8726], ["P", "8f", 0.1483, 0.4357, 0.3843], ["S", "8f", 0.0442, 0.2997, 0.4204], ["S", "8f", 0.0693, 0.3414, 0.6809], ["S", "8f", 0.0705, 0.2141, 0.9484], ["S", "8f", 0.1425, 0.3686, 0.2936], ["S", "8f", 0.1843, 0.1656, 0.8267], ["S", "8f", 0.1938, 0.0624, 0.5779]], "relaxed_in": "r²SCAN+rVV10", "starting_structure": "a measured one from the Crystallography Open Database"}, "ground_state": {"method": "r²SCAN+rVV10", "program": "our DFT code", "energy_above_hull_meV_per_atom": 0, "magnetic_order": "none"}, "notes_on_the_results": {"notes": ["Part of Ge 4p lies far down, among the s bands, which pull its lower mark down to −13.9 eV, and can pull its centre too, which comes out at −6.63 eV, so neither is given as a value.", "Part of P 3p lies far down, among the s bands, which pull its lower mark down to −12.9 eV, and can pull its centre too, which comes out at −6.69 eV, so neither is given as a value.", "The highest energy at which Rb 4p holds most of the states is −9.41 eV, with no empty range between that and the next filled states."]}, "run_times": {"this_property": ["Our DFT code, r²SCAN+rVV10 single point with density of states (42 atoms, 48 k-points, 243-point k-mesh for the density of states): 3.0 min on 16 vCPUs (AMD EPYC)."]}}